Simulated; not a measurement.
{"formula": "PbTe", "space_group": "Fm-3m", "property": "point defect", "of": {"defect": "Te vacancy"}, "method": {"name": "DD-RSH-CAM supercell at one k-point, with the atoms held where r²SCAN+rVV10 left them after a search in PBEsol, and corrected for its size", "program": "VASP 6.6.1, with our DFT code for the band gap and the permittivities, our DFT code for the step to the valence-band top, and pydefect 0.10.1 for the correction", "known_error": "Seven anion vacancies' levels were 0.2 eV from measured ones on average. Any check of this hybrid's levels against measurement, here or in the notes, used r²SCAN's step from the supercell's highest filled level to the valence-band top. None was repeated with the hybrid's own step, which is used here. That step is calculated in our DFT code, and is taken to be the same in VASP."}, "notes": ["Charges from +2 to 0 were calculated, in a supercell of 54 atoms whose images lie 13.8 Å apart. There, at one mean-value k-point, away from Γ, VASP relaxed seven defect structures with PBEsol, and then, with r²SCAN+rVV10, the best at each charge that the defect held. A relaxation stops, often at its first step in the second functional, once it is predicted to gain under 4 meV more in the first or 8 meV in the second, and that gain is counted. One that runs out of steps may have up to 50 meV left. The size correction (after Kumagai and Oba) uses a static permittivity of over 200.", "The remaining notes are on the crystal's structure and ground state.", "The ground state's two gaps alone don't show whether spin–orbit coupling has inverted the bands.", "Without spin–orbit coupling, the gap in r²SCAN+rVV10 of a compound of Pb, Bi or Po can be far wider than the real one, as it is in PbTe and Bi₂Te₃.", "With spin–orbit coupling a gap in r²SCAN+rVV10 is usually too narrow, unless the bands are inverted, so it needn't be nearer the real one than the gap without."], "caution": "Some of these results are doubtful; see the notes after them.", "structure": {"cell": {"a": 6.49}, "sites": [["Pb", "4a", 0, 0, 0], ["Te", "4b", 0.5, 0.5, 0.5]], "relaxed_in": "r²SCAN+rVV10", "starting_structure": "a calculated one from the Materials Project"}, "values": {"host_band_gap_eV": 0.93, "stable_charges": [2, 0], "further_charges_may_be_stable": true, "transition_levels": [{"charges": "+2/0", "above_valence_band_eV": 0.59, "below_conduction_band_eV": 0.34}]}, "ground_state": {"method": "r²SCAN+rVV10", "program": "our DFT code", "energy_above_hull_meV_per_atom": 0, "magnetic_order": "none"}, "notes_on_the_results": {"notes": ["VASP then ran DD-RSH-CAM on three of the defect's structures and on the perfect cell, with the atoms held. Those are the states that were stable in r²SCAN or might become so, and the hybrid hasn't tested any other charge. The valence-band top is the perfect cell's highest level, moved by DD-RSH-CAM's own step from its k-point to the true top, and the gap of 0.9 eV is DD-RSH-CAM's by our DFT code. These values leave out spin–orbit coupling, which narrows the ground state's gap by 0.93 eV. The step from the perfect cell's highest filled level to the valence-band top is 0.34 eV, by two DD-RSH-CAM runs in our DFT code on r²SCAN+rVV10's structures: the perfect supercell at its one k-point, and the crystal's own cell on a k-mesh. Having only one k-point shifts that level, usually downwards through the exact exchange, and counting the step from it cancels that error. DD-RSH-CAM's share of exact exchange falls from 100% at short range to 4% at long range, which is the inverse of the crystal's electronic permittivity, and is half way between at 0.4 Å.", "As the Fermi level rises through the gap, the defect's charge goes from +2 to 0. (+2/0) lies 0.59 eV above the valence-band top and 0.34 eV below the conduction-band bottom. It takes more than one electron at once, but there the charge +1 lies 0.07 eV higher, so near that a negative U isn't shown. No negative state was found to be stable in the gap.", "Counting from the valence-band top, the study from r²SCAN+rVV10's energies, in HSE06's gap of 1.1 eV, has (+2/0) at 0.68 eV. That puts (+2/0) 0.47 eV below HSE06's conduction-band bottom.", "At a charge of +2, its 6 nearest Pb (at first 3.25 Å away) move about 0.2 Å outwards. At a charge of 0, its 6 nearest Pb (at first 3.25 Å away) move by up to 0.1 Å outwards and 0.7 Å inwards.", "No run was made at a negative charge, since the search stops where PBEsol shows no level of the defect's own for more electrons, so such a state isn't ruled out.", "The study in r²SCAN has these doubts, which the hybrid hasn't tested. With the Fermi level at the conduction-band bottom, Pb on Te's site and a distant vacancy of Pb together cost 1.3 eV less, so there this vacancy may turn into such a pair.", "The remaining notes are on the crystal's structure and ground state.", "The crystal's relaxation began in space group Pnma with 8 atoms in the primitive cell, and ended within 0.03 Å of the higher symmetry of space group Fm-3m."]}, "run_times": {"this_property": ["Our DFT code, r²SCAN DFPT permittivity and Born charges with their ground state (2 atoms, 7×7×7 k-mesh, 11×11×11 k-mesh for the density and further k-points of its own for the field's response): 52 s on 4 vCPUs (AMD EPYC).", "Our DFT code, RPA@r²SCAN dielectric matrix at one q-point with its ground state (2 atoms, 2×2×2 k-mesh, 613 empty bands, 150 eV screening cutoff): 4 s on 4 vCPUs (AMD EPYC).", "Our DFT code, DD-RSH-CAM single point (2 atoms, 6×6×6 k-mesh): 11 s on 16 vCPUs (AMD EPYC).", "Our DFT code, DD-RSH-CAM's screened stand-in single point with band energies (2 atoms, 6×6×6 k-mesh, bands at 1 k-point): 17 s on 16 vCPUs (AMD EPYC).", "Our DFT code, r²SCAN single point, 2 runs (2 atoms): 5 s (5×5×5 k-mesh) and 5 s (8×8×8 k-mesh) on 4 vCPUs (AMD EPYC).", "Our DFT code, r²SCAN single point with band energies, 3 runs (2 atoms): from 5 s (7×7×7 k-mesh, bands at 4 k-points) to 6 s (5×5×5 k-mesh, bands at 13 k-points) on 4 vCPUs (AMD EPYC), summing to 17 s.", "Our DFT code, HSE06 single point with band energies (2 atoms, 6×6×6 k-mesh, bands at 1 k-point): 8 s on 16 vCPUs (AMD EPYC).", "Our DFT code, r²SCAN DFPT Γ-point phonons, permittivity and Born charges with their ground state (2 atoms, 7×7×7 k-mesh, 11×11×11 k-mesh for the density and further k-points of its own for the field's response): 56 s on 4 vCPUs (AMD EPYC).", "Our DFT code, r²SCAN DFPT Γ-point phonons with their ground state (2 atoms, 11×11×11 k-mesh): 16 s on 4 vCPUs (AMD EPYC).", "pydefect, finite-size charge corrections, 8 runs: 2 to 3 s each on 4 vCPUs, summing to 17 s.", "Our DFT code, DD-RSH-CAM single point of the perfect supercell for the step to the valence-band top (54 atoms, 1 k-point): 54 s on 16 vCPUs (Intel Xeon).", "Our DFT code, DD-RSH-CAM single point with band edges for the step to the valence-band top (2 atoms, 392 k-points): 16 s on 16 vCPUs (Intel Xeon).", "Its runs, timed or not, include those on the perfect crystal, and the semilocal search for the defect's structures."]}}